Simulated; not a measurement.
{"formula": "SiC", "crystal": "3C-SiC", "space_group": "F-43m", "property": "how much a point defect lowers the lattice thermal conductivity", "of": {"defect": "Se on C's site", "site": "4c (0.25, 0.25, 0.25)", "charge": 1, "unpaired_electrons": 1, "guest's_distance_from_that_site_in_r²SCAN_Å": 0.0, "masses_amu": {"Se": 79.0, "C": 12.0}, "1e20_per_cm3_as_percent_of_the_atoms": 0.1}, "series": ["Defects on C's site in 3C-SiC, at a charge of +1, as scatterers of heat", "Se on C's site in 3C-SiC, at each charge, as a scatterer of heat", "Se on C's site in different crystals, at a charge of +1, as a scatterer of heat"], "method": {"programs": "VASP 6.6.1 for the forces, phono3py 4.13 for three-phonon scattering and the Boltzmann equation, FourPhonon 1.3 for four-phonon scattering, and our own scripts for the sum over the three lowest branches, isotope scattering (by Tamura's formula), relaxations, force constants and T-matrix", "steps": ["The defect's spin and starting structure were taken from a separate search of ours in VASP, among several structures.", "It was relaxed in r²SCAN in supercells of 64 and 216 sites, and from r²SCAN's structure in HSE06 and in PBEsol in 64, each at that method's own lattice constants, in a uniform background charge, with its spin held. Since one k-point can distort a defect in the small supercell, r²SCAN relaxed it there with 4 symmetric ones, and the force that one alone then leaves was taken out of the other two methods' relaxations. Its distances and stretching constants are given for the large supercell in r²SCAN, and for the small one in the other two. ", "In each of those, force constants were calculated for the guest and its first neighbours, and for any far-moved or spin-bearing atoms and their neighbours, by moves of ±0.02 Å, with symmetry used for equivalent atoms. HSE06 and PBEsol take the change from the small supercell to the large one from r²SCAN. Further out, to about 8 Å, the change in the force constants comes from the defect's strain and the pure crystal's third-order constants.", "Each phonon's rate of scattering is the T-matrix's, which holds to all orders for one defect in an endless crystal (after Mingo and others, 2010). It's averaged over the defect's orientations, multiplied by the concentration, and added to the phonon's other rates. A rate that is given for a frequency is a weighted mean over the phonons within about 12% of it, each scaled to it as the fourth power (or within about 20% and as the square, for the pure crystal's). So near a sharp resonance it can be far from the rate at that very frequency. Mass and bonds interfere, so their separate parts don't add up to the whole. A resonance here is a frequency at which one scattering channel's phase shift rises through an odd multiple of π/2, where that channel scatters as strongly as it can. It may be sharp or very broad, and is counted only if the shift goes on by at least 0.1π before it falls back. The shifts are found with the crystal's spectrum smoothed over about 0.2% of its highest frequency, so a resonance that needs a sharper feature of that spectrum, such as a flat band's edge, isn't counted. In 200 tests on coarser grids of frequencies and wavevectors, 96% gave the same result within 3%. In the others the lowest resonance moved by up to 60%, or was found on only one grid.", "The pure crystal was relaxed in each method, at 0 K and with no thermal expansion. HSE06's was relaxed in r²SCAN with the hybrid's change in the forces and stress added, as found in a supercell of 64 atoms.", "Its harmonic force constants come from moving each atom by ±0.02 Å, in r²SCAN in a supercell of 216 atoms. HSE06's and PBEsol's are those, plus the method's own difference from r²SCAN in 64 atoms. Each supercell has one k-point, away from Γ, and a cutoff of 420 eV. The dipoles' long-range part has VASP's Born charges in PBEsol, and the electronic permittivity in r²SCAN from our DFT code. It's multiplied by 1.02 in HSE06 and 0.92 in PBEsol, as fitted to their distant force constants.", "Its third- and fourth-order constants were fitted to the forces in small, randomly shaken supercells, in r²SCAN and in PBEsol. HSE06 has no fit of its own. It takes r²SCAN's, with the third order multiplied by 1.02, the ratio of the two methods' cubic forces in one shaken supercell.", "The conductivity is the lattice's alone, with three-phonon, four-phonon and natural isotope scattering, and is a mean over directions unless one is named. Relaxation times were summed over a mesh of 29,791 wavevectors, except in the three lowest branches, which our own script summed over 6,000 distinct ones that crowd towards Γ. There the three- and four-phonon rates are interpolated, with the three-phonon ones near Γ calculated on meshes two and four times as fine. For longer waves than were calculated, both are taken to fall as the square of the frequency. What the full solution of the Boltzmann equation adds to the relaxation times' result was taken from a mesh of 9,261 wavevectors, and the tunnelling between branches was added."], "known_error": "This method missed our pass mark against measurements at 300 K. For 11 impurities that give few free carriers, r²SCAN's added thermal resistivity is typically off by a factor of 1.6, either way, where the mark was 1.5. The worst three are off by 2.5 to 3, and the conductivity itself typically by 22%. Of 21 pairs of their samples that differ clearly, 15 are in the right order. A twelfth impurity gave no result. It's much worse for dopants that give free carriers. For five in Si, 3C-SiC and GaN, the measured added resistivity is typically four times r²SCAN's, and can be far more, probably because the carriers' own scattering is left out. So these values aren't those of a crystal with that many free carriers. The change in the force constants is cut off beyond the nearest atoms, in every method alike. Against r²SCAN's own forces for a frozen sound wave, on ten dopants, that put the bonds' part of the scattering off by about 10% in the middle of the acoustic band, and by a typical factor of 1.5 (2.7 at worst) at the lowest frequencies tested, either way. Against published calculations of 12 defects, r²SCAN's added resistivity is within 40% for nine. For three shallow dopants it's about two to four times smaller than theirs, which we haven't explained."}, "results": {"r²SCAN": {"mean_conductivity_at_300_K_without_free_carriers_W_per_m_K": {"pure": 477, "1e17 per cm³": 474, "1e18 per cm³": 452, "1e19 per cm³": 362, "1e20 per cm³": 195, "1e21 per cm³": 65.6}, "defects_per_cm3_that_lower_it_by": {"a tenth": 2.4e+18, "half": 5.6e+19}, "with_1e20_defects_per_cm3": {"fall_at_300_K_percent": 59, "added_thermal_resistivity_at_300_K_m_K_per_kW": 3.0, "conductivity_at_300_K_with_part_of_the_scattering_W_per_m_K": {"the change of mass alone": 206, "the change of the bonds alone": 308}, "other_conductivities_W_per_m_K": {"at 200 K": {"pure": 921, "with_defects": 274}, "at 400 K": {"pure": 317, "with_defects": 154}, "at 600 K": {"pure": 190, "with_defects": 111}, "with boundaries that limit free paths to 20 nm, at 300 K": {"pure": 37.9, "with_defects": 29.6}, "with boundaries that limit free paths to 100 nm, at 300 K": {"pure": 115, "with_defects": 63.2}, "with boundaries that limit free paths to 1000 nm, at 300 K": {"pure": 282, "with_defects": 103}}, "below_which_half_of_the_heat_is_carried_by_relaxation_times_at_300_K": {"frequency_THz": {"pure": 5.7}, "free_path_nm": {"pure": 470}}, "mean_scattering_rates_of_phonons_at_300_K_per_ns": {"2 THz": {"by_the_defects": 0.52, "by_their_mass_alone": 0.44, "by_their_bonds_alone": 0.044, "in_the_pure_crystal": 1.9}, "3 THz": {"by_the_defects": 4.3, "by_their_mass_alone": 3.0, "by_their_bonds_alone": 0.28, "in_the_pure_crystal": 9.2}, "4 THz": {"by_the_defects": 38, "by_their_mass_alone": 15, "by_their_bonds_alone": 1.2, "in_the_pure_crystal": 8.1}, "6 THz": {"by_the_defects": 220, "by_their_mass_alone": 250, "by_their_bonds_alone": 13, "in_the_pure_crystal": 25}, "8 THz": {"by_the_defects": 92, "by_their_mass_alone": 110, "by_their_bonds_alone": 130, "in_the_pure_crystal": 28}, "12 THz": {"by_the_defects": 97, "by_their_mass_alone": 62, "by_their_bonds_alone": 73, "in_the_pure_crystal": 100}}}, "lowest_resonance": {"frequency_THz": 5.2}, "the_guest's_neighbours": [{"to": "4 Si", "distance_Å": 2.26, "stretching_constant_eV_per_Å2": 9.9}], "C's_neighbours_in_the_pure_crystal": [{"to": "4 Si", "distance_Å": 1.89, "stretching_constant_eV_per_Å2": 10.0}], "principal_stiffnesses_against_moving_that_atom_alone_eV_per_Å2": {"Se": [21.5, 21.5, 21.5], "C in the pure crystal": [25.4, 25.4, 25.4]}}, "HSE06": {"mean_conductivity_at_300_K_without_free_carriers_W_per_m_K": {"pure": 517, "1e17 per cm³": 513, "1e18 per cm³": 487, "1e19 per cm³": 384, "1e20 per cm³": 200, "1e21 per cm³": 66.5}, "defects_per_cm3_that_lower_it_by": {"a tenth": 2.1e+18, "half": 4.9e+19}, "with_1e20_defects_per_cm3": {"fall_at_300_K_percent": 61, "added_thermal_resistivity_at_300_K_m_K_per_kW": 3.1, "conductivity_at_300_K_with_part_of_the_scattering_W_per_m_K": {"the change of mass alone": 215, "the change of the bonds alone": 330}, "other_conductivities_W_per_m_K": {"at 200 K": {"pure": 986, "with_defects": 280}, "at 400 K": {"pure": 344, "with_defects": 159}, "at 600 K": {"pure": 207, "with_defects": 115}, "with boundaries that limit free paths to 20 nm, at 300 K": {"pure": 39.1, "with_defects": 30.1}, "with boundaries that limit free paths to 100 nm, at 300 K": {"pure": 121, "with_defects": 64.5}, "with boundaries that limit free paths to 1000 nm, at 300 K": {"pure": 305, "with_defects": 105}}, "below_which_half_of_the_heat_is_carried_by_relaxation_times_at_300_K": {"frequency_THz": {"pure": 5.8}, "free_path_nm": {"pure": 510}}, "mean_scattering_rates_of_phonons_at_300_K_per_ns": {"2 THz": {"by_the_defects": 0.52, "by_their_mass_alone": 0.44, "by_their_bonds_alone": 0.044, "in_the_pure_crystal": 1.9}, "3 THz": {"by_the_defects": 4.2, "by_their_mass_alone": 3.0, "by_their_bonds_alone": 0.28, "in_the_pure_crystal": 8.5}, "4 THz": {"by_the_defects": 35, "by_their_mass_alone": 15, "by_their_bonds_alone": 1.2, "in_the_pure_crystal": 7.4}, "6 THz": {"by_the_defects": 240, "by_their_mass_alone": 240, "by_their_bonds_alone": 13, "in_the_pure_crystal": 22}, "8 THz": {"by_the_defects": 98, "by_their_mass_alone": 110, "by_their_bonds_alone": 120, "in_the_pure_crystal": 28}, "12 THz": {"by_the_defects": 99, "by_their_mass_alone": 60, "by_their_bonds_alone": 71, "in_the_pure_crystal": 91}}}, "lowest_resonance": {"frequency_THz": 5.3}, "the_guest's_neighbours": [{"to": "4 Si", "distance_Å": 2.25, "stretching_constant_eV_per_Å2": 10.3}], "C's_neighbours_in_the_pure_crystal": [{"to": "4 Si", "distance_Å": 1.88, "stretching_constant_eV_per_Å2": 10.5}], "principal_stiffnesses_against_moving_that_atom_alone_eV_per_Å2": {"Se": [21.9, 21.9, 21.9], "C in the pure crystal": [26.1, 26.1, 26.1]}}, "PBEsol": {"mean_conductivity_at_300_K_without_free_carriers_W_per_m_K": {"pure": 463, "1e17 per cm³": 459, "1e18 per cm³": 435, "1e19 per cm³": 343, "1e20 per cm³": 180, "1e21 per cm³": 60.4}, "defects_per_cm3_that_lower_it_by": {"a tenth": 2e+18, "half": 5e+19}, "with_1e20_defects_per_cm3": {"fall_at_300_K_percent": 61, "added_thermal_resistivity_at_300_K_m_K_per_kW": 3.4, "conductivity_at_300_K_with_part_of_the_scattering_W_per_m_K": {"the change of mass alone": 195, "the change of the bonds alone": 297}, "other_conductivities_W_per_m_K": {"at 200 K": {"pure": 892, "with_defects": 255}, "at 400 K": {"pure": 306, "with_defects": 142}, "at 600 K": {"pure": 182, "with_defects": 102}, "with boundaries that limit free paths to 20 nm, at 300 K": {"pure": 37.5, "with_defects": 28.9}, "with boundaries that limit free paths to 100 nm, at 300 K": {"pure": 113, "with_defects": 61.1}, "with boundaries that limit free paths to 1000 nm, at 300 K": {"pure": 279, "with_defects": 98.8}}, "below_which_half_of_the_heat_is_carried_by_relaxation_times_at_300_K": {"frequency_THz": {"pure": 5.5}, "free_path_nm": {"pure": 510}}, "mean_scattering_rates_of_phonons_at_300_K_per_ns": {"2 THz": {"by_the_defects": 0.64, "by_their_mass_alone": 0.51, "by_their_bonds_alone": 0.057, "in_the_pure_crystal": 2.6}, "3 THz": {"by_the_defects": 5.7, "by_their_mass_alone": 3.6, "by_their_bonds_alone": 0.36, "in_the_pure_crystal": 8.7}, "4 THz": {"by_the_defects": 65, "by_their_mass_alone": 20, "by_their_bonds_alone": 1.5, "in_the_pure_crystal": 7.2}, "6 THz": {"by_the_defects": 150, "by_their_mass_alone": 260, "by_their_bonds_alone": 21, "in_the_pure_crystal": 25}, "8 THz": {"by_the_defects": 100, "by_their_mass_alone": 89, "by_their_bonds_alone": 120, "in_the_pure_crystal": 32}, "12 THz": {"by_the_defects": 110, "by_their_mass_alone": 70, "by_their_bonds_alone": 59, "in_the_pure_crystal": 100}}}, "lowest_resonance": {"frequency_THz": 4.9}, "the_guest's_neighbours": [{"to": "4 Si", "distance_Å": 2.26, "stretching_constant_eV_per_Å2": 9.8}], "C's_neighbours_in_the_pure_crystal": [{"to": "4 Si", "distance_Å": 1.89, "stretching_constant_eV_per_Å2": 10.1}], "principal_stiffnesses_against_moving_that_atom_alone_eV_per_Å2": {"Se": [20.1, 20.1, 20.1], "C in the pure crystal": [24.3, 24.3, 24.3]}}}, "agreement": "At 300 K, 1e20 of these defects per cm³ lower the mean conductivity by 59% in r²SCAN, 61% in HSE06 and 61% in PBEsol. So the methods agree closely on the added resistivity, whose largest value is 1.11 times the smallest. Beside that of the C that it replaces, the guest's mean stiffness is 15% lower in r²SCAN, 16% lower in HSE06 and 17% lower in PBEsol. In every method the change of mass alone scatters more than that of the bonds. The lowest resonance is at 5.2 THz in r²SCAN, 5.3 THz in HSE06 and 4.9 THz in PBEsol.", "structure": {"host": {"cell_in_Å": {"r²SCAN": {"a": 4.354}, "HSE06": {"a": 4.344}, "PBEsol": {"a": 4.358}}, "sites_in_r²SCAN": [["Si", "4a", 0.0, 0.0, 0.0], ["C", "4c", 0.25, 0.25, 0.25]], "starting_structure": "a measured one from the Crystallography Open Database"}, "the_guest's_place_in_r²SCAN_as_fractions_of_the_cell": [0.25, 0.25, 0.25], "nearby_atoms_in_r²SCAN_in_Å_from_the_guest_with_x_along_a_and_y_in_the_plane_of_a_and_b": [["Se", 0.0, 0.0, 0.0], ["Si", 1.3, 1.3, -1.3], ["Si", -1.3, -1.3, -1.3], ["Si", 1.3, -1.3, 1.3], ["Si", -1.3, 1.3, 1.3], ["C", -2.22, -2.22, 0.0], ["C", -2.22, 0.0, -2.22], ["C", 2.22, 0.0, 2.22], ["C", 0.0, -2.22, 2.22], ["C", 2.22, -2.22, 0.0], ["C", 0.0, -2.22, -2.22], ["C", -2.22, 2.22, 0.0], ["C", -2.22, 0.0, 2.22], ["C", 0.0, 2.22, 2.22], ["C", 2.22, 2.22, 0.0], ["C", 0.0, 2.22, -2.22], ["C", 2.22, 0.0, -2.22]]}, "notes": {"on all the methods": ["These values are for this defect alone, spread at random, with no clusters or precipitates. The higher concentrations may be far more than the crystal can dissolve.", "A charged defect comes with free carriers or with other defects that balance its charge, and their own scattering is left out, as is any heat that carriers conduct. For a shallow dopant, the free carriers can scatter more than the dopant does.", "The charge's pull on the ions is included only within the supercell. In 16 tests in r²SCAN, carrying it on to 11 Å by Coulomb's law typically raised the added resistivity by about 10% (from −4 to +21%), so it's probably a little low here, unless other charges screen that pull. The rates at the lowest frequencies typically rose by half, and at most nearly threefold, while some others fell. In 56 more tests it moved the lowest resonance by over 10% in about a tenth, and at most by a factor of two.", "Scattering by the defect's spin, or by its hopping between equivalent distortions, is left out.", "Spin–orbit coupling is left out.", "In r²SCAN, the added resistivity at 1e20 per cm³ changes by 5.7% without the finest mesh of wavevectors, by relaxation times.", "The pure crystal's own force constants and scattering rates were calculated once beforehand, in 93 core-hours, which the runs below leave out.", "VASP prints its BRMIX warning once in a charged cell's first, rough run, since that starts from neutral atoms' density. That one is harmless."], "on r²SCAN": ["Its highest filled level lies only 0.36 eV below the lowest empty one of that spin. The force constants are sensitive to that gap, and phonons may also scatter by exciting the electrons, which is left out."]}, "run_times": ["r²SCAN relaxation in VASP, 3 runs (64 to 216 atoms): 438 to 2,005 s each on 32 vCPUs (AMD EPYC, Intel Xeon).", "r²SCAN relaxation in VASP (64 atoms): 66 s on 16 vCPUs (AMD EPYC).", "r²SCAN force constants in VASP (64 atoms): 767 s on 16 vCPUs (AMD EPYC).", "the change in the force constants, and the supercell's stability, 4 runs: 1 to 3 s each on 4 vCPUs (AMD EPYC, Intel Xeon).", "r²SCAN force constants in VASP, 3 runs (216 atoms): 1,656 to 3,161 s each on 32 vCPUs (AMD EPYC, Intel Xeon).", "the T-matrix, and the Boltzmann equation in phono3py, 3 runs: 289 to 387 s each on 16 vCPUs (AMD EPYC, Intel Xeon).", "the scattering's phase shifts, for any resonances, 3 runs: 77 to 104 s each on 16 vCPUs (AMD EPYC).", "HSE06 relaxation in VASP (64 atoms): 205 s on 16 vCPUs (Intel Xeon).", "HSE06 single point, with the orbitals' phases, in VASP (64 atoms): 115 s on 16 vCPUs (AMD EPYC).", "HSE06 force constants in VASP (64 atoms): 1,181 s on 16 vCPUs (AMD EPYC).", "PBEsol relaxation in VASP (64 atoms): 95 s on 16 vCPUs (AMD EPYC).", "PBEsol force constants in VASP (64 atoms): 329 s on 16 vCPUs (AMD EPYC)."]}